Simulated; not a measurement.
{"formula": "CrRu4Al3", "space_group": "P4/mmm", "property": "Mössbauer parameters", "of": {"nucleus": "99Ru"}, "method": {"name": "r²SCAN", "program": "dft", "known_error": "In our tests its isomer shifts missed 11 measured ones by 0.06 mm/s on average, of a range of 1.9."}, "notes": ["The parameters are for atoms at rest. Velocities are for the γ ray of 89.4 keV. The coupling is eQVzz, for the excited level's tabulated quadrupole moment Q of +231 mb (Stone, IAEA, INDC(NDS)-0833, 2021). A site's number counts its element's sites in the structure's order.", "The hyperfine field rests on the calculated magnetic order, leaves out its orbital and dipolar parts, which can be as large, and isn't given as a value. In our tests on two oxides, with parallel spins, it was 0.9 and 2.9 times the measured one.", "The isomer shift is against Ru metal, from the density at the nucleus by a straight line that is fitted to the measured shifts of 11 sites. Four of those are complex ions, which we calculated in salts of our own choice. We haven't compared this nucleus's calculated couplings with measured ones.", "The gradients are those of the magnetic state, whose order, uneven filling of the orbitals or slight distortion can give a site a gradient or an asymmetry that the structure's symmetry forbids.", "The remaining notes are on the crystal's structure and ground state.", "r²SCAN puts the magnetic metals Cr, Fe and Co too low in energy beside many of their compounds, so one that has been made can seem unstable, most of all where that element is among its competing phases.", "r²SCAN can give a metal moments that are too large, or that the real one lacks, and can choose the wrong order."], "caution": "The crystal's structure or ground state is in some doubt; see the notes after the results.", "structure": {"cell": {"a": 2.965, "c": 12.006}, "sites": [["Cr", "1a", 0, 0, 0], ["Ru", "2h", 0.5, 0.5, 0.1232], ["Ru", "2h", 0.5, 0.5, 0.3742], ["Al", "1b", 0, 0, 0.5], ["Al", "2g", 0, 0, 0.2528]], "relaxed_in": "r²SCAN", "starting_structure": "a calculated one from the Alexandria database"}, "values": {"sites": {"Ru1": {"isomer_shift_mm_per_s": -0.17, "quadrupole_coupling_mm_per_s": -0.03, "Vzz_1e21_V_per_m2": -0.43, "asymmetry": 0, "Vzz_axis": "along c", "contact_hyperfine_field_T": null}, "Ru2": {"isomer_shift_mm_per_s": -0.39, "quadrupole_coupling_mm_per_s": null, "contact_hyperfine_field_T": null}}, "mean_isomer_shift_mm_per_s": -0.28}, "ground_state": {"method": "r²SCAN", "program": "dft", "energy_above_hull_meV_per_atom": 14, "magnetic_order": "antiferromagnetic", "kind_of_order_is_decided_in_this_method": false}, "notes_on_the_results": {"notes": ["At Ru1 the calculation gives a contact hyperfine field of size 5.6 T.", "At Ru2 the calculation gives a quadrupole coupling eQVzz of 0.00 mm/s, from Vzz = −0.015 along c and η = 0 (a coarser mesh of k-points changes it by 0.01 mm/s), with Vzz in 10²¹ V/m². The mesh changes the quadrupole coupling by more than its size, so it isn't given as a value.", "At Ru2 the calculation gives a contact hyperfine field of size 1.1 T.", "By Löwdin's projections, Ru1's d orbitals hold 7.42 electrons, and dxy + dx²−y² − (dxz + dyz)/2 − dz² is 0.00, with z along the axis of Vzz; Ru2's d orbitals hold 7.63 electrons, and dxy + dx²−y² − (dxz + dyz)/2 − dz² is −0.02, with z along the axis of Vzz. These counts move charge from anions to cations, so they compare only between sites with like neighbours, and to about 0.03 electron. A positive imbalance makes Vzz more positive, but uneven p orbitals, which aren't counted, often outweigh it.", "The remaining notes are on the crystal's structure and ground state.", "The magnetic order is undecided, since the lowest states are too close to rank with confidence."]}, "run_times": {"this_property": ["r²SCAN single point with electric field gradients, 2 runs (16 atoms, spin-polarised): 44 s (400 k-points) and 51 s (900 k-points) on 16 vCPUs (AMD EPYC).", "r²SCAN single point (16 atoms, 512 k-points, spin-polarised): 58 s on 16 vCPUs (AMD EPYC).", "Together these used 41 vCPU-minutes."]}}